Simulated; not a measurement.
{"formula": "Ca5Pd2Sn", "space_group": "I4/mcm", "property": "orbital make-up of the electronic states", "method": {"name": "r²SCAN, with Löwdin's projections of the states", "program": "our DFT code", "known_error": "In our tests on 61 crystals, our DFT code and VASP agreed within 0.05 eV on a centre and 1 point on a share nine times in ten, but another choice of orbitals often changes a share by 10 to 60% of itself, and typically moves a centre by 0.1 eV, or by 0.3 for an early metal's d and 0.7 for a metal's p."}, "notes": ["Our DFT code projects the states on free atoms' orbitals, made orthogonal by Löwdin's method, and our own script averages over energy, so counts and shares are approximate.", "A shell's centre is the mean energy of the middle 80% of its filled states, over all its element's atoms, and its marks are the means around their 10% and 90% points. Its count includes its share of the bonds, so a formally empty shell has one too.", "Energies are from the Fermi level, and states are counted down to −12 eV, or −17 for Sn 5s and Sn 5p. A shell may have gaps between its marks, so its centre is a mean and needn't be a level. Weight in a distant band can pull a mark far out, and the centre too.", "Densities of states are of both spins, and are converged to about 5%, except beside narrow peaks and in dips. Those at the Fermi level are averaged over about 0.1 eV, so beside a steep edge they take in its tail.", "The rest of the states lies in shells that aren't named, such as most elements' outer s, or in no orbital, as between the atoms. Most metals' empty p shells aren't projected on, so their neighbours' counts and shares take in part of that weight.", "The empty d shell of Ca is projected on for the shares, and not for the counts.", "The d shell of Ca is wide enough to take in part of the neighbours' states, so its weight at the Fermi level can be too high.", "These states are calculated without spin–orbit coupling, which would split Sn 5p."], "caution": "The crystal's structure or ground state is in some doubt; see the notes after the results.", "values": {"filled_shells": {"Pd 4d": {"electrons_per_atom": 9.7, "centre_eV": -3.02, "lower_mark_eV": -3.6, "upper_mark_eV": -2.3}, "Sn 5s": {"electrons_per_atom": 1.8, "centre_eV": -7.23, "lower_mark_eV": -7.5, "upper_mark_eV": -4.7}, "Sn 5p": {"electrons_per_atom": 4.3, "centre_eV": -1.71, "lower_mark_eV": -3.0, "upper_mark_eV": -1.0}}, "states_at_the_fermi_level_per_eV_per_atom": 0.57, "mean_states_per_eV_per_atom_in_ranges_from_the_fermi_level": {"−1.5 to 0 eV": 0.44, "−0.3 to 0 eV": 0.42, "0 to 0.3 eV": 0.59, "0 to 1.5 eV": 0.79}, "shares_at_the_fermi_level_percent": {"Ca 3d": 46, "Sn 5p": 12, "Pd 4d": 4, "Sn 5s": 1, "the rest": 37}, "states_at_the_fermi_level_per_eV_per_atom_of_its_element": {"Ca 3d": 0.42, "Pd 4d": 0.093, "Sn 5s": 0.034, "Sn 5p": 0.55}}, "structure": {"cell": {"a": 7.878, "c": 14.424}, "sites": [["Ca", "4c", 0, 0, 0], ["Ca", "16l", 0.1699, 0.6699, 0.137], ["Pd", "8h", 0.3765, 0.8765, 0], ["Sn", "4a", 0, 0, 0.25]], "relaxed_in": "r²SCAN", "starting_structure": "a calculated one from the Alexandria database"}, "ground_state": {"method": "r²SCAN", "program": "our DFT code", "energy_above_hull_meV_per_atom": 6, "magnetic_order": "ferromagnetic", "kind_of_order_is_decided_in_this_method": false}, "notes_on_the_results": {"notes": ["Within 1.5 eV of the Fermi level the density of states, per eV and atom and averaged over about 0.1 eV, is highest (1.15) at +1.35 eV. Within 1.5 eV of the Fermi level it is lowest (0.078) at −0.85 eV.", "The remaining notes are on the crystal's structure and ground state.", "The magnetic order is undecided, since no order with opposed spins was tried. DFT often gives a metal weak moments that the real one lacks, so this one's may not be real."]}, "run_times": {"this_property": ["Our DFT code, r²SCAN single point with density of states, 4 runs (16 atoms, 10×10×10 k-mesh for the density of states, spin-polarised): from 96 s (5×5×5 k-mesh) to 3.5 min (8×8×8 k-mesh) on 16 vCPUs (AMD EPYC), summing to 10 min.", "Of these, the runs added for the analysis of the shells (methods run: r²SCAN) used 80 vCPU-minutes.", "Of these, the runs added for the analysis of the Fermi level (methods run: r²SCAN) used 83 vCPU-minutes.", "A calculation may also rest on runs that weren't added for it."]}}